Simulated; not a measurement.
{"formula": "SrCu2Se2", "space_group": "I4/mmm", "property": "relaxed structure and formation energy", "method": {"name": "r²SCAN", "program": "dft", "known_error": "On compounds other than oxides and halides in our tests, it missed measured formation enthalpies by 0.06 eV per atom and volumes by 1.6% on average. Its competing phases and elements may have used any of our builds. Put on one zero, their energies agreed within 0.13 meV per atom in nine of ten, but about one magnetic run in fifty ended in another state."}, "notes": ["A learned potential took the relaxation's first steps, and DFT finished it. No distortion of lower symmetry was looked for, except any that an order of spins or orbitals brings, so the crystal may be unstable against one.", "The hull is built from a list of measured and predicted phases of these elements, in the same method. Most of those were relaxed by a learned potential and then loosely by DFT, which in a few left the potential's cell as it was.", "In our tests the cohesive energies of 22 transition metals missed by 0.4 eV per atom on average, and a compound carries its elements' errors in proportion.", "The formation energy is relative to fcc Sr (ferromagnetic in r²SCAN, unlike the real metal; the moments lower that metal by about 8 meV per Sr atom), fcc Cu and trigonal Se.", "r²SCAN puts Cu's and Ag's filled d levels too high, so such a compound's gap is typically 0.6 to 1.1 eV too narrow, and can close."], "values": {"formation_energy_eV_per_atom": -0.959, "energy_above_hull_meV_per_atom": 87, "cohesive_energy_eV_per_atom": 3.89, "band_gap_eV": 1.22, "gap_is_direct": false, "least_direct_gap_eV": 1.3, "density_g_per_cm3": 6.15, "volume_Å3_per_atom": 20.12, "magnetic_order": "none", "dimensions_of_bonding": 3, "is_polar": false, "nearest_neighbours_Å": {"Cu–Se": 2.5, "Sr–Se": 3.26}, "neighbours": {"Sr": "8 Se at 3.26 Å [SrSe₈ cube]", "Cu": "4 Se at 2.50 Å and 4 Cu at 2.77 Å [CuSe₄ tetrahedron, angles 103 to 113°]", "Se": "4 Cu at 2.50 Å and 4 Sr at 3.26 Å"}, "shortest_distances_of_other_pairs_Å": {"Sr–Cu": 3.83, "Sr–Sr": 3.91}, "lowest_mixture_of_other_formulas": [{"formula": "Cu3Se2", "space_group": "P-42_1m", "share_of_atoms": 0.5, "formation_energy_eV_per_atom": -0.191, "structure_is_from": "the Materials Project"}, {"formula": "SrSe", "space_group": "Fm-3m", "share_of_atoms": 0.4, "formation_energy_eV_per_atom": -2.376, "structure_is_from": "the Materials Project"}, {"formula": "Cu", "share_of_atoms": 0.1}], "energy_above_that_mixture_meV_per_atom": 87}, "structure": {"cell": {"a": 3.912, "c": 13.149}, "sites": [["Sr", "2a", 0, 0, 0], ["Cu", "4d", 0, 0.5, 0.25], ["Se", "4e", 0, 0, 0.3688]], "relaxed_in": "r²SCAN", "before_relaxation": {"source": "a calculated one from the Open Quantum Materials Database", "space_group": "I4/mmm", "cell": {"a": 3.946, "c": 13.106}, "sites": [["Sr", "2a", 0, 0, 0], ["Cu", "4d", 0, 0.5, 0.25], ["Se", "4e", 0, 0, 0.3697]]}}, "notes_on_the_results": {"notes": ["Through its 8 Se, Sr shares faces with 4 Sr, edges with 4 Sr and 8 Cu, and corners with 16 Cu. Through its 4 Se, Cu shares edges with 4 Sr and 4 Cu, and corners with 8 Sr and 4 Cu (Cu–Se–Cu 103°).", "Another structure of this formula, one built by analogy in space group Pnma, lies 51 meV per atom below the crystal. That structure has a formation energy of −1.011 eV per atom and 20.4 Å³ per atom, and is listed with 20 atoms in its primitive cell. On its own mesh of k-points, that structure's gap is 0.8 eV in r²SCAN (a full calculation, which looks between those k-points, may find it up to 1 eV narrower, or closed).", "The relaxed crystal is itself among the listed phases, one built by analogy.", "No moments survive from a start with parallel spins.", "The band gap is indirect, from a point near k = (0.1, 0.1, 1) to Γ. The least direct gap lies at Γ. Here k is in the reciprocal axes of the conventional cell."]}, "run_times": {"relaxation_and_ground_state": ["The learned potential PET-MAD, first guess at the structure, which DFT may not use (5 atoms): 12 s on 4 vCPUs (AMD EPYC).", "r²SCAN single point, 2 runs (5 atoms): 6 s (100 k-points, spin-polarised) and 9 s (400 k-points) on 4 vCPUs.", "r²SCAN relaxation (5 atoms, 100 k-points, 4 steps): 9 s on 4 vCPUs (Intel Xeon).", "r²SCAN single point with band energies, 2 runs (5 atoms, 100 k-points): 7 s (bands at 25 k-points) and 13 s (bands at 61 k-points) on 4 vCPUs (Intel Xeon).", "Together these used 3.7 vCPU-minutes."]}}